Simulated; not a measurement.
{"formula": "C11H16N2O6Zn", "space_group": "P1", "property": "Seebeck coefficient against doping and temperature", "of": {"carriers": "electrons"}, "method": {"name": "Boltzmann equation at a constant relaxation time, on r²SCAN's bands with spin–orbit coupling and without rVV10", "program": "The DFT code and BoltzTraP2 26.3.1", "known_error": "In our only tests with gaps over 1 eV in r²SCAN, on three oxides and TiCoSb, whose gaps reach 2.2 eV, it fell short of all 14 measured coefficients, typically by a third."}, "notes": ["BoltzTraP2 interpolated the bands from 173 k-points that symmetry leaves distinct, and misses further points near the edges by about 1 meV.", "Each mass is that of one parabolic band with as many electrons and the same conductivity or Seebeck coefficient.", "The values without an axis are for grains of all orientations side by side. In so low a symmetry the axes are the conductivity's principal ones, which are found anew at each doping and temperature.", "While one sign of carrier conducts, the coefficient depends on how the relaxation time changes with energy, and not on its length. The second set of values has scattering in proportion to the density of states, which in doped crystals missed measurements by more, nearly always falling short, and sometimes had the wrong sign.", "The highest power factor is sought among the dopings of 10¹⁷ to 10²¹ per cm³ that give the coefficient the carriers' own sign, and leave the Fermi level within 0.5 eV of the gap.", "Doping only moves the Fermi level in the static crystal's bands, which is crude at 10²¹ per cm³. Phonon drag and polarons are left out, and whether the crystal can be so doped or so heated isn't calculated.", "The remaining notes are on the crystal's structure and ground state.", "The gap in r²SCAN+rVV10 is typically 20 to 30% too narrow, by our tests."], "caution": "Some of these results are doubtful; see the notes after them.", "values": {"net_doping_per_cm3": [1e+18, 1e+19, 1e+20, 1e+21], "seebeck_coefficient_microvolt_per_K": {"300 K": [-731, -533, -334, -130], "600 K": [-752, -554, -354, -146], "900 K": [-759, -560, -361, -152]}, "seebeck_coefficient_with_scattering_by_density_of_states_microvolt_per_K": {"300 K": [-718, -520, -323, -131], "600 K": [-754, -555, -356, -150], "900 K": [-764, -565, -366, -158]}, "seebeck_coefficient_by_axis_microvolt_per_K": {"best conducting": {"300 K": [-729, -530, -331, -125], "600 K": [-747, -549, -349, -139], "900 K": [-755, -556, -357, -147]}, "second": {"300 K": [-748, -549, -352, -157], "600 K": [-774, -576, -377, -170], "900 K": [-775, -576, -377, -168]}, "third": {"300 K": [-719, -520, -323, -135], "600 K": [-752, -554, -355, -148], "900 K": [-760, -562, -362, -154]}}, "conductivity_over_relaxation_time_1e18_per_ohm_m_s": {"300 K": [0.0033, 0.033, 0.33, 2.9], "600 K": [0.0023, 0.023, 0.23, 2.0], "900 K": [0.0017, 0.017, 0.17, 1.5]}, "conductivity_over_relaxation_time_by_axis_1e18_per_ohm_m_s": {"best conducting": {"300 K": [0.008, 0.08, 0.79, 7.0], "600 K": [0.0053, 0.053, 0.52, 4.6], "900 K": [0.0038, 0.038, 0.38, 3.3]}, "second": {"300 K": [0.0015, 0.015, 0.15, 1.4], "600 K": [0.0013, 0.013, 0.12, 1.2], "900 K": [0.001, 0.01, 0.1, 0.93]}, "third": {"300 K": [0.00045, 0.0045, 0.044, 0.36], "600 K": [0.0003, 0.003, 0.029, 0.26], "900 K": [0.00022, 0.0022, 0.022, 0.19]}}, "fermi_level_above_the_conduction_band_bottom_eV": {"300 K": [-0.17, -0.11, -0.05, 0.02], "600 K": [-0.38, -0.26, -0.14, -0.01], "900 K": [-0.6, -0.42, -0.24, -0.05]}, "conductivity_mass_in_electron_masses": {"300 K": [8.5, 8.5, 8.6, 9.6], "600 K": [12, 12, 12, 14], "900 K": [17, 17, 17, 19]}, "seebeck_mass_in_electron_masses": {"300 K": [6.3, 6.3, 6.2, 5.0], "600 K": [3.7, 3.7, 3.6, 2.9], "900 K": [2.6, 2.6, 2.6, 2.1]}, "highest_power_factor_over_relaxation_time_1e10_W_per_m_K2_s": {"300 K": 5.9, "600 K": 4.8, "900 K": 3.8}, "doping_at_that_power_factor_per_cm3": {"300 K": 5e+20, "600 K": 6e+20, "900 K": 6e+20}, "seebeck_coefficient_at_that_power_factor_microvolt_per_K": {"300 K": -190, "600 K": -200, "900 K": -203}, "gap_of_these_bands_eV": 4.1}, "structure": {"cell": {"a": 6.108, "b": 6.914, "c": 8.677, "alpha": 101.89, "beta": 104.39, "gamma": 112.24}, "sites": [["N", "1a", -0.0018, 0.0041, 0], ["N", "1a", 0.3488, 0.6954, 0.3934], ["H", "1a", 0.0405, 0.2438, 0.8786], ["H", "1a", 0.113, 0.57, 0.2154], ["H", "1a", 0.1634, 0.0605, 0.8185], ["H", "1a", 0.1299, 0.6432, 0.5428], ["H", "1a", 0.1507, 0.2295, 0.3344], ["H", "1a", 0.1828, -0.0161, 0.3172], ["H", "1a", 0.3468, 0.2976, 0.1199], ["H", "1a", 0.4494, 0.6494, 0.9764], ["H", "1a", 0.4438, 0.4433, 0.8469], ["H", "1a", 0.4912, 0.8565, 0.8123], ["H", "1a", 0.598, 0.7632, 0.2665], ["H", "1a", 0.6519, 0.1971, 0.4224], ["H", "1a", 0.6343, 0.436, 0.4053], ["H", "1a", 0.8255, 0.3774, 0.1152], ["H", "1a", 0.8781, 0.047, 0.047], ["H", "1a", 0.9843, 0.9833, 0.5288], ["Zn", "1a", 0.8973, 0.6668, 0.9552], ["C", "1a", 0.0028, 0.0694, 0.8477], ["C", "1a", 0.2594, 0.1303, 0.1265], ["C", "1a", 0.2671, 0.1494, 0.307], ["C", "1a", 0.3218, 0.7217, 0.5435], ["C", "1a", 0.414, 0.0128, 0.0811], ["C", "1a", 0.5257, 0.8408, 0.6951], ["C", "1a", 0.5385, 0.2856, 0.4332], ["C", "1a", 0.5675, 0.3587, 0.6169], ["C", "1a", 0.5835, 0.7883, 0.3906], ["C", "1a", 0.7698, 0.9348, 0.6924], ["C", "1a", 0.7973, 0.908, 0.5356], ["O", "1a", 0.2934, 0.8041, 0.0074], ["O", "1a", 0.3779, 0.2915, 0.6587], ["O", "1a", 0.5334, 0.5532, 0.9646], ["O", "1a", 0.6474, 0.1225, 0.1212], ["O", "1a", 0.795, 0.4906, 0.7182], ["O", "1a", 0.9667, 0.4939, 0.1023]], "relaxed_in": "r²SCAN+rVV10", "starting_structure": "a measured one from the Crystallography Open Database"}, "ground_state": {"method": "r²SCAN+rVV10", "program": "dft", "energy_above_hull_meV_per_atom": 128, "magnetic_order": "none"}, "notes_on_the_results": {"notes": ["The electrons are so heavy that they may hop rather than move in bands, which the calculation assumes.", "The bands have a gap of 4.10 eV, against a gap of 4.10 eV without spin–orbit coupling.", "Within 0.3 eV of their bottom, the conduction bands have minima at the zone-boundary point k = (0.5, −0.5, 0) (one valley). Here k is in the reciprocal axes of the conventional cell. Valleys with a barrier of under 15 meV between them count as one."]}, "run_times": {"this_property": ["r²SCAN single point, 2 runs (36 atoms): 9 s (40 k-points) and 16 s (120 k-points) on 16 vCPUs (AMD EPYC).", "r²SCAN single point with band energies, 3 runs (36 atoms, 40 k-points): from 10 s (bands at 15 k-points) to 24 s (bands at 155 k-points) on 16 vCPUs (AMD EPYC), summing to 47 s.", "r²SCAN+SOC single point with band energies, 2 runs (36 atoms, 40 k-points): 61 s (bands at 62 k-points) and 94 s (bands at 147 k-points) on 16 vCPUs (AMD EPYC).", "BoltzTraP2, band interpolation and Boltzmann transport (36 atoms, 20 bands, 173 irreducible k-points): 6 s on 4 vCPUs (Intel Xeon).", "BoltzTraP2, band interpolation and search for valleys (36 atoms, 20 bands, 173 irreducible k-points): 2 s on 4 vCPUs (Intel Xeon).", "Together these used 61 vCPU-minutes."]}}